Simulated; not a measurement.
{"formula": "K2InMoF6", "space_group": "Pmmn", "property": "relaxed structure and formation energy", "method": {"name": "r²SCAN+U (U = 2.7 eV on Mo)", "program": "dft", "known_error": "On oxides and halides with a U in our tests, it missed measured formation enthalpies by 0.03 eV per atom and volumes by 1% on average. Its competing phases and elements may have used any of our builds. Put on one zero, their energies agreed within 0.13 meV per atom in nine of ten, but about one magnetic run in fifty ended in another state."}, "notes": ["The hull is built from a list of measured and predicted phases of these elements, in the same method. Most of those were relaxed by a learned potential and then loosely by DFT, which in a few left the potential's cell as it was.", "The energies of the metals with a U, and of O₂, F₂ and Cl₂, each have a shift that is fitted to measured formation enthalpies.", "In our tests on fluorides of Cr and Co, the method favoured the metal's higher valence by about 0.2 eV per metal atom, which bears on the energy above the hull.", "A label such as F1 counts that element's sites, in the structure's order.", "The formation energy is relative to bcc K, tetragonal In, Mo's fitted energy and F₂'s fitted energy.", "Our list of phases has no other structure of this formula, so none was compared.", "The gap in r²SCAN+U may be too narrow, but a U on Mo or W can also open a gap in a crystal that is really a metal.", "r²SCAN+U can choose the wrong magnetic order, or give one to a crystal that really has none."], "caution": "Some of these results are doubtful; see the notes after them.", "structure": {"origin_choice": 2, "cell": {"a": 6.114, "b": 8.791, "c": 7.527}, "sites": [["K", "4e", 0.25, 0.0347, 0.1979], ["In", "2a", 0.25, 0.25, 0.7258], ["Mo", "2b", 0.25, 0.75, 0.845], ["F", "4e", 0.25, 0.5146, 0.8522], ["F", "4f", -0.0011, 0.25, 0.3322], ["F", "4f", 0.5082, 0.25, 0.9561]], "relaxed_in": "r²SCAN+U (U = 2.7 eV on Mo)", "before_relaxation": {"source": "a calculated one from the Alexandria database", "space_group": "Pmmn", "origin_choice": 2, "cell": {"a": 6.256, "b": 9.167, "c": 7.173}, "sites": [["K", "4e", 0.25, 0.0406, 0.1904], ["In", "2a", 0.25, 0.25, 0.7022], ["Mo", "2b", 0.25, 0.75, 0.8135], ["F", "4e", 0.25, 0.5203, 0.8234], ["F", "4f", 0.0022, 0.25, 0.3776], ["F", "4f", 0.5096, 0.25, 0.9779]]}}, "values": {"formation_energy_eV_per_atom": -2.691, "energy_above_hull_meV_per_atom": 82, "band_gap_eV": 3.51, "gap_is_direct": false, "least_direct_gap_eV": 3.56, "density_g_per_cm3": 3.31, "volume_Å3_per_atom": 20.23, "magnetic_order": "ferromagnetic", "kind_of_order_is_decided_in_this_method": false, "net_moment_μB_per_formula_unit": 3.0, "dimensions_of_bonding": 2, "is_polar": false, "nearest_neighbours_Å": {"Mo–F": 2.02, "In–F": 2.34, "K–F": 2.64}, "neighbours": {"K": "9 F (3 at 2.64 and 6 at 3.06 to 3.13 Å)", "In": "4 F (2 at 2.34 and 2 at 2.51 Å) [InF₄, all to one side, with angles of 74, 85 and 136°]", "Mo": "6 F (2 at 2.02, 2 at 2.07 and 2 at 2.10 Å) [MoF₆ octahedron, angles 87 to 98°]", "F1": "1 Mo at 2.07 Å, 1 In at 2.51 Å and 3 K (1 at 2.64 and 2 at 3.09 Å)", "F2": "1 Mo at 2.02 Å and 2 K at 2.64 Å", "F3": "1 Mo at 2.10 Å, 1 In at 2.34 Å (Mo–F–In 178°) and 4 K (2 at 3.06 and 2 at 3.13 Å)"}, "shortest_distances_of_other_pairs_Å": {"K–Mo": 3.61, "K–K": 3.79, "K–In": 3.99}, "lowest_mixture_of_other_formulas": [{"formula": "KInF4", "space_group": "P3_121", "share_of_atoms": 0.6, "formation_energy_eV_per_atom": -2.954, "structure_is_by_analogy": true}, {"formula": "K3MoF6", "space_group": "P2_1/c", "share_of_atoms": 0.333, "formation_energy_eV_per_atom": -3.003, "structure_is_from": "our own calculations"}, {"formula": "Mo", "share_of_atoms": 0.067}], "energy_above_that_mixture_meV_per_atom": 82}, "notes_on_the_results": {"notes": ["DFT reaches this structure both by itself and after a learned potential has taken the relaxation's first steps. No distortion of lower symmetry was looked for, except any that an order of spins or orbitals brings, so the crystal may be unstable against one.", "The lowest orders that were compared lie within 1 meV per magnetic atom of each other, so in this method the crystal would order only below about 10 K, if at all, unless other pairs of spins couple more strongly.", "Through its 4 F, In shares corners with 4 Mo. Through its 6 F, Mo shares corners with 4 In. That count leaves out K.", "The strongest bonds, judged by their lengths, form layers, and the shortest contact between those is In–F at 3.34 Å.", "The lowest calculated mixture of competing phases rests on the fitted energy of Mo, with which that metal's compounds are usually off by 0.1 eV for each of its atoms, and seldom by over 0.3. Alloys and other metal-rich compounds of Mo are left out in r²SCAN+U, and one of them might lower the mixture.", "The magnetic order is undecided, since the lowest states are too close to rank with confidence.", "Occupations of the d shells' natural orbitals, out of 1 for each spin, with U = 2.7 eV on Mo: Mo, majority 0.99, 0.98 × 2, 0.24 × 2 and minority 0.21 × 2, 0.10 × 2, 0.09.", "The band gap runs from the top of the valence bands at the zone-boundary point k = (0, 0.5, 0.5) in the majority spin to the bottom of the conduction bands at the zone-boundary point k = (0.5, 0.5, 0) in the other. The least direct gap within one spin lies at the zone-boundary point k = (0.5, 0.5, 0). Here k is in the reciprocal axes of the conventional cell."]}, "run_times": {"relaxation_and_ground_state": ["The learned potential PET-MAD, first guess at the structure, which DFT may not use (20 atoms): 12 s on 4 vCPUs (AMD EPYC).", "r²SCAN+U single point, 7 runs: from 14 s (20 atoms, 16 k-points, light settings) to 49 s (40 atoms, 8 k-points, spin-polarised, light settings) on 4 vCPUs (Intel Xeon), summing to 3.6 min.", "r²SCAN+U single point, 2 runs (40 atoms, 8 k-points, spin-polarised, light settings): 13 to 14 s each on 16 vCPUs (Intel Xeon).", "r²SCAN+U relaxation, 5 runs (spin-polarised): from 13 s (20 atoms, 16 k-points, 7 steps) to 43 s (40 atoms, 60 k-points, 2 steps) on 16 vCPUs, summing to 1.9 min.", "r²SCAN+U single point with band energies, 3 runs (20 atoms, 120 k-points, spin-polarised): from 13 s (bands at 17 k-points) to 24 s (bands at 26 k-points) on 16 vCPUs, summing to 59 s.", "Together these used 69 vCPU-minutes."]}}